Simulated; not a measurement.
{"formula": "La2SnI2", "space_group": "P-3m1", "property": "spin–orbit splittings at the band edges", "method": {"name": "r²SCAN with spin–orbit coupling", "program": "dft", "known_error": "In our tests on 11 semiconductors with no atom heavier than tellurium, r²SCAN's split-off energies were typically 5% under the measured ones (in Carrier and Wei, arXiv:cond-mat/0403409), while its gaps are usually too narrow, and its spin splittings have had only one test against measurement (Sakano et al., arXiv:1205.3005)."}, "notes": ["The bands, and so the gap, were made self-consistent with spin–orbit coupling, with no atom moved.", "The crystal has an inversion, which with time reversal keeps every level twofold, so no band's spins are split.", "The remaining notes are on the crystal's structure and ground state.", "The ground state's two gaps alone don't show whether spin–orbit coupling has inverted the bands.", "With spin–orbit coupling a gap in r²SCAN+rVV10 is usually too narrow, unless the bands are inverted, so it needn't be nearer the real one than the gap without."], "caution": "Some of these results are doubtful; see the notes after them.", "values": {"r²SCAN_gap_without_the_coupling_eV": 0.37, "r²SCAN_gap_with_the_coupling_eV": 0.25, "valence_top_at": "Γ", "conduction_bottom_at": "M", "valence_spin_splitting_meV": 0, "valence_spin_splitting_coefficient_α_eV_Å": 0, "conduction_spin_splitting_meV": 0, "conduction_spin_splitting_coefficient_α_eV_Å": 0}, "structure": {"cell": {"a": 4.623, "c": 10.883}, "sites": [["La", "2d", "1/3", "2/3", 0.1655], ["Sn", "1a", 0, 0, 0], ["I", "2d", "1/3", "2/3", 0.6539]], "relaxed_in": "r²SCAN+rVV10", "starting_structure": "a calculated one from the Alexandria database"}, "ground_state": {"method": "r²SCAN+rVV10", "program": "dft", "energy_above_hull_meV_per_atom": 0, "magnetic_order": "none"}, "notes_on_the_results": {"notes": ["In so narrow a gap the coupling may have inverted the bands, which this calculation doesn't check.", "Without the coupling, the valence edge at Γ has three levels within 666 meV. With it, the second pair of levels there lies 175 meV lower than the first, and the third 839 meV lower. The closest fit to one threefold level has a split-off energy of 362 meV. That doesn't count as a value, since levels so far apart may be unrelated, and fit by chance.", "Without the coupling, the conduction edge isn't a threefold level that lies clear of the other bands, so it gets no split-off energy.", "The remaining notes are on the crystal's structure and ground state.", "In r²SCAN+rVV10, a gap as narrow as this crystal's is often half the real one, or less."]}, "run_times": {"this_property": ["r²SCAN single point, 2 runs (5 atoms): 10 s (75 k-points) and 16 s (243 k-points) on 4 vCPUs (Intel Xeon).", "r²SCAN single point with band energies, 2 runs (5 atoms, 144 k-points): 14 s (bands at 8 k-points) and 18 s (bands at 70 k-points) on 4 vCPUs (Intel Xeon).", "r²SCAN+SOC single point with band energies (5 atoms, 72 k-points, with a search for the band edges over many further k-points): 13 s on 16 vCPUs (Intel Xeon).", "Together these used 7.3 vCPU-minutes."]}}